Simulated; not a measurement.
{"case": "As in place of Si at the interface of Mo(110) on 4H-SiC(0001)", "method": "The results below are calculated by density functional theory, and not measured. Each follows the name of its functional. The learned potential PET-MAD relaxed 100 starting structures. From its lowest and displacements of the best, r²SCAN in our DFT code (PAW, 500 eV, Gaussian smearing of 0.1 eV) relaxed 18 to 0.02 eV/Å on a shifted 3×2 k-mesh, and gave the listed sites' values on 6×4. The slab has a dipole correction. Its two ends are held, at the distance that PET-MAD's relaxation or else the clean cell gave, unless r²SCAN's stress across it was over 0.3 GPa and so reset that. HSE06, also in our DFT code, ran on the whole cell at r²SCAN's structures. Its value is its difference from r²SCAN on 3×2, added to r²SCAN's. Taking that on 2×2 instead moves the energies and shifts that are given by up to 0.03 eV. For 3 of HSE06's sites our DFT code warned that a state with a gap or unpaired electrons might lie lower, which wasn't pursued. Band edges are the bulk crystal's in the same functional, placed in the cell by the potential at its atoms. For the lower density, only each region's lowest site, and any undistorted rival of a distorted one, were relaxed again by r²SCAN in a wider cell, with spin where they had it and values on 2×3. The meshes leave a change of under about 0.03 eV between the densities unresolved. A site has spin only where a moment is given. Nothing has spin–orbit coupling.", "check_against_measurements": "Too few measurements were found to check this method on compounds: r²SCAN missed 5 measured shifts of the barrier, all but one by hydrogen at an unknown density, by 0.06 eV (root mean square), against 0.14 eV for guessing no change. At contacts on Si and Ge the same method failed its checks of both segregation energies and shifts. No measurement tested a segregation or partition energy at a contact on a compound, which site is lowest, the barriers themselves, or any value in HSE06 or at the lower density.", "numerical_checks": "In 24 cases at contacts, r²SCAN single points in VASP came within 0.08 eV of our DFT code's for one segregation energy each and any shift, and a finer k-mesh moved those by up to 0.04 eV. A longer search found no lower site for that energy but for a form of Se in Si that only a dense sheet can take. A slab thinner by a fifth moved four dopants' energies at one contact by up to 0.07 eV from the semiconductor's interior and 0.13 eV from the metal's.", "limits": "This is one ordered interface at 0 K, with one dopant atom in each cell. It has no steps, dislocations, vacancies, clusters or second phases, which can dominate a real sample, and nothing tests whether so much of the dopant would dissolve.", "interface": "Calculated figures here are r²SCAN's, unless another method is named. Mo (bcc, space group Im-3m, with a = 3.15 Å before straining) is laid with its (110) face on 4H-SiC(0001), and its [−1 1 1] direction along the semiconductor's [0 1 −1 0]. The semiconductor has r²SCAN's own lattice, and the contact is strained to fit it, by −2.3% along that direction and −0.3% across it. That leaves it under a mean compression of 4.3 GPa, which a relaxed film lacks. That stress raises a dopant's energy inside the contact by about 0.13 eV for each 5 Å³ that it adds, and does the opposite for one that shrinks the crystal. This orientation was picked because it fits a small cell, and needn't be the one in which a real film grows. The 4H-SiC ends in a plane of 10 Si. The next plane has 12 Mo, and the one over it 12 Mo. The bonds from the semiconductor to the contact, up to 1.2 times the sum of the covalent radii, are 22 Si–Mo of 2.55 to 3.16 Å and 2 C–Mo of 2.66 Å. The slab has 23 Å of the semiconductor under 14 Å of the contact. The contact's far face is held on the strained crystal's sites, and is bare. Hydrogen closes every bond of the semiconductor's far face. A thick or doped crystal would screen the semiconductor's polarisation, but this slab doesn't, so an electron's energy falls by 0.025 eV for each Å of depth. The learned potential PET-MAD searched over where the contact begins and how the two lie, with single atoms of Mo added or removed, and r²SCAN relaxed 4 of its lowest structures. The lowest of those was taken. Short anneals with that potential then found no lower arrangement of the same atoms. The search may have missed a lower structure, and kept only abrupt ones, so any mixing or further reaction of the two crystals is left out. The structure wasn't compared with a measured one.", "definitions": "The segregation energy is that of the cell with As on the lowest site found at the interface, less that with it on the lowest found in one side's interior, both in place of Si. It is negative where the dopant prefers the interface, which reaches from about 4.0 Å under the boundary to 4.6 Å over it. The boundary is the height at which 4H-SiC, below, meets Mo. The energies in sites count from that lowest site at the interface. Every cell is neutral and has one dopant, so in an interior too the dopants form a sheet. Its carriers can pass to the other side, 1 to 2 nm away, so that reference isn't a bulk crystal's at a set Fermi level. The shift is the doped cell's barrier for electrons less the clean cell's, from the electrostatic potential at the deep atoms of each side, so that it includes any band bending in the first 1 to 2 nm. The barrier for holes changes by as much the other way. A barrier lies between the Fermi level and a band edge of bulk 4H-SiC, and is negative where the Fermi level is in that band. It wasn't tried in place of C or Mo or as an interstitial, where it may lie lower.", "warnings": ["Inside 4H-SiC the dopant trades some charge with Mo, which lowers that reference by an amount that depends on its depth and density.", "Some of these results are doubtful; see the notes after them."], "dopant_density_in_1e14_per_cm2": 1.22, "segregation_energy_eV": {"from the interior of 4H-SiC": {"r2SCAN": -2.31, "HSE06": -2.31}}, "electron_barrier_shift_eV": {"r2SCAN": -0.05, "HSE06": -0.07}, "lowest_site_at_the_interface": {"relaxed_in": "r2SCAN", "place": "the first atomic layer of 4H-SiC", "sort": "in place of Si", "height_over_the_boundary_A": -1.2, "neighbours": "3 C at 1.96 to 1.97 Å and 1 Mo at 2.52 Å", "replaces_atom": 138}, "barriers_eV": {"r2SCAN": {"clean": {"for electrons": 1.65, "for holes": 0.95}, "doped": {"for electrons": 1.6, "for holes": 1.0}}, "HSE06": {"clean": {"for electrons": 1.95, "for holes": 1.19}, "doped": {"for electrons": 1.88, "for holes": 1.26}}}, "at_a_lower_density_in_r2SCAN": {"dopant_density_in_1e14_per_cm2": 0.61, "segregation_energy_eV": {"from the interior of 4H-SiC": -1.94}, "electron_barrier_shift_eV": -0.04, "neighbours_at_the_interface": "3 C at 1.96 Å and 1 Mo at 2.52 Å"}, "sites": [{"relaxed_in": "r2SCAN", "place": "the interior of 4H-SiC", "sort": "in place of Si", "height_over_the_boundary_A": -11.3, "neighbours": "4 C at 1.93 Å", "replaces_atom": 94, "counts_as_the_interface": false, "energy_eV": {"r2SCAN": 2.31, "HSE06": 2.31}, "raises_the_upper_ends_levels_against_the_lowers_by_eV": {"r2SCAN": 1.3}}, {"relaxed_in": "r2SCAN", "place": "the fifth atomic layer of 4H-SiC", "sort": "in place of Si", "height_over_the_boundary_A": -6.2, "neighbours": "4 C at 1.92 to 1.93 Å", "replaces_atom": 150, "counts_as_the_interface": false, "energy_eV": {"r2SCAN": 1.7}, "raises_the_upper_ends_levels_against_the_lowers_by_eV": {"r2SCAN": 0.95}}, {"relaxed_in": "r2SCAN", "place": "the third atomic layer of 4H-SiC", "sort": "in place of Si", "height_over_the_boundary_A": -3.7, "neighbours": "4 C at 1.91 to 1.93 Å", "replaces_atom": 136, "counts_as_the_interface": true, "energy_eV": {"r2SCAN": 1.27, "HSE06": 1.22}, "electron_barrier_shift_eV": {"r2SCAN": -0.42, "HSE06": -0.48}}, {"relaxed_in": "r2SCAN", "place": "the first atomic layer of 4H-SiC", "sort": "in place of Si", "height_over_the_boundary_A": -1.2, "neighbours": "3 C at 1.96 to 1.97 Å and 1 Mo at 2.52 Å", "replaces_atom": 138, "counts_as_the_interface": true, "energy_eV": {"r2SCAN": 0.0, "HSE06": 0.0}, "electron_barrier_shift_eV": {"r2SCAN": -0.05, "HSE06": -0.07}}, {"relaxed_in": "r2SCAN", "place": "the first atomic layer of 4H-SiC", "sort": "in place of Si", "height_over_the_boundary_A": -1.1, "neighbours": "3 C at 1.95 to 1.98 Å, 2 Mo at 2.53 to 3.07 Å and 1 Si at 3.03 Å", "replaces_atom": 146, "counts_as_the_interface": true, "energy_eV": {"r2SCAN": 0.23}, "electron_barrier_shift_eV": {"r2SCAN": -0.01}}, {"relaxed_in": "r2SCAN", "place": "the first atomic layer of 4H-SiC", "sort": "in place of Si", "height_over_the_boundary_A": -1.1, "neighbours": "3 C at 1.95 to 1.98 Å and 2 Mo at 2.59 to 2.89 Å", "replaces_atom": 162, "counts_as_the_interface": true, "energy_eV": {"r2SCAN": 0.31}, "electron_barrier_shift_eV": {"r2SCAN": -0.01}}, {"relaxed_in": "r2SCAN", "place": "the first atomic layer of 4H-SiC", "sort": "in place of Si", "height_over_the_boundary_A": -1.1, "neighbours": "3 C at 1.96 to 1.97 Å and 2 Mo at 2.61 to 3.04 Å", "replaces_atom": 154, "counts_as_the_interface": true, "energy_eV": {"r2SCAN": 0.24}, "electron_barrier_shift_eV": {"r2SCAN": -0.05}}], "change_in_an_electrons_potential_energy": {"about": "In r²SCAN, with the dopant on that lowest site: the median over the other atoms in slices of 4 Å, against the deep atoms of 4H-SiC.", "height_over_the_boundary_A": [-25, -22, -18, -14, -10, -6, -2, 2, 7, 10, 14], "eV": [0.0, 0.0, 0.0, 0.0, -0.01, -0.01, -0.01, 0.05, 0.05, 0.05, 0.05]}, "structures": {"about": "Cartesian positions in Å, both relaxed in r²SCAN. The doped one has the lowest site at the interface, and began from PET-MAD's relaxed structure. Atoms count from 1.", "cell": [[-1.5388, 7.9959, 0.0], [-9.2329, -5.3306, 0.0], [0.0, 0.0, 53.2807]], "boundary_z": 32.09, "held_atoms": [1, 2, 9, 10, 17, 18, 25, 26, 33, 34, 41, 42, 49, 50, 57, 58, 65, 66, 73, 74, 81, 82, 83, 84, 85, 86, 87, 88, 89, 90, 249, 250, 253, 254, 257, 258, 261, 262, 265, 266, 269, 270, 273, 274, 277, 278, 281, 282, 285, 286, 289, 290, 293, 294], "clean": ["C -7.697 -2.661 7.580", "Si -9.236 -3.549 8.171", "C -9.239 -3.551 10.056", "Si -1.546 0.891 10.691", "C -1.549 0.890 12.583", "Si -9.243 -3.553 13.210", "C -9.246 -3.554 15.096", "Si -7.708 -2.666 15.730", "C -9.236 0.004 7.580", "Si -1.542 4.447 8.171", "C -1.545 4.445 10.056", "Si -3.084 3.556 10.691", "C -3.088 3.555 12.583", "Si -1.549 4.443 13.210", "C -1.552 4.442 15.096", "Si -9.247 0.000 15.730", "C -4.619 -2.661 7.580", "Si -6.158 -3.549 8.171", "C -6.161 -3.551 10.056", "Si -7.701 -4.439 10.691", "C -7.704 -4.441 12.583", "Si -6.166 -3.553 13.210", "C -6.169 -3.554 15.096", "Si -4.630 -2.666 15.730", "C -6.158 0.004 7.580", "Si -7.697 -0.884 8.171", "C -7.700 -0.885 10.056", "Si -9.240 -1.774 10.691", "C -9.243 -1.775 12.583", "Si -7.704 -0.887 13.210", "C -7.707 -0.889 15.096", "Si -6.169 0.000 15.730", "C -7.697 2.670 7.580", "Si -9.236 1.781 8.171", "C -9.239 1.780 10.056", "Si -1.546 6.222 10.691", "C -1.549 6.220 12.583", "Si -9.243 1.778 13.210", "C -9.246 1.777 15.096", "Si -7.708 2.665 15.730", "C -3.081 0.004 7.580", "Si -4.619 -0.884 8.171", "C -4.623 -0.885 10.056", "Si -6.162 -1.774 10.691", "C -6.165 -1.775 12.583", "Si -4.627 -0.887 13.210", "C -4.630 -0.889 15.096", "Si -3.092 0.000 15.730", "C -4.619 2.670 7.580", "Si -6.158 1.781 8.171", "C -6.161 1.780 10.056", "Si -7.701 0.891 10.691", "C -7.704 0.890 12.583", "Si -6.166 1.778 13.210", "C -6.169 1.777 15.096", "Si -4.630 2.665 15.730", "C -0.003 0.004 7.580", "Si -1.542 -0.884 8.171", "C -1.545 -0.885 10.056", "Si -3.084 -1.774 10.691", "C -3.087 -1.775 12.583", "Si -1.549 -0.887 13.210", "C -1.552 -0.889 15.096", "Si -0.014 0.000 15.730", "C -1.542 2.670 7.580", "Si -3.081 1.781 8.171", "C -3.084 1.780 10.056", "Si -4.623 0.891 10.691", "C -4.626 0.890 12.583", "Si -3.088 1.778 13.210", "C -3.091 1.777 15.096", "Si -1.553 2.665 15.730", "C -3.081 5.335 7.580", "Si -4.619 4.447 8.171", "C -4.623 4.445 10.056", "Si -6.162 3.556 10.691", "C -6.165 3.555 12.583", "Si -4.627 4.443 13.210", "C -4.630 4.442 15.096", "Si -3.092 5.330 15.730", "H -7.697 -2.661 6.480", "H -9.236 0.004 6.480", "H -4.619 -2.661 6.481", "H -6.158 0.004 6.480", "H -7.697 2.670 6.480", "H -3.080 0.004 6.480", "H -4.619 2.670 6.480", "H -0.003 0.004 6.480", "H -1.542 2.670 6.480", "H -3.080 5.335 6.480", "C -7.711 -2.667 17.622", "Si -9.251 -3.556 18.250", "C -9.254 -3.557 20.135", "Si -1.561 0.885 20.770", "C -9.250 -0.002 17.622", "Si -1.556 4.440 18.249", "C -1.559 4.439 20.135", "Si -3.099 3.550 20.769", "C -4.634 -2.667 17.622", "Si -6.173 -3.556 18.250", "C -6.176 -3.557 20.135", "Si -7.716 -4.446 20.770", "C -6.172 -0.002 17.622", "Si -7.712 -0.890 18.249", "C -7.715 -0.892 20.135", "Si -9.254 -1.780 20.770", "C -7.711 2.664 17.622", "Si -9.250 1.775 18.249", "C -9.253 1.774 20.134", "Si -1.559 6.216 20.769", "C -3.095 -0.002 17.622", "Si -4.634 -0.890 18.250", "C -4.637 -0.892 20.135", "Si -6.177 -1.781 20.770", "C -4.633 2.664 17.622", "Si -6.173 1.775 18.249", "C -6.176 1.774 20.135", "Si -7.715 0.885 20.769", "C -0.017 -0.002 17.622", "Si -1.556 -0.890 18.250", "C -1.560 -0.892 20.135", "Si -3.099 -1.781 20.770", "C -1.556 2.664 17.622", "Si -3.095 1.775 18.249", "C -3.098 1.774 20.135", "Si -4.638 0.885 20.770", "C -3.095 5.329 17.622", "Si -4.634 4.440 18.249", "C -4.637 4.439 20.134", "Si -6.176 3.550 20.769", "C -1.564 0.883 22.662", "Si -9.259 -3.559 23.288", "C -9.263 -3.559 25.172", "Si -7.720 -2.673 25.801", "C -7.721 -2.675 27.681", "Si -9.258 -3.560 28.313", "C -9.263 -3.564 30.181", "Si -1.560 0.883 30.873", "C -3.102 3.549 22.661", "Si -1.564 4.438 23.287", "C -1.567 4.437 25.172", "Si -9.267 -0.008 25.813", "C -9.273 -0.010 27.709", "Si -1.568 4.435 28.364", "C -1.568 4.438 30.320", "Si -3.141 3.512 30.870", "C -7.719 -4.448 22.661", "Si -7.719 4.435 23.288", "C -7.721 4.431 25.172", "Si -4.647 -2.672 25.806", "C -4.652 -2.674 27.693", "Si -6.192 -3.564 28.325", "C -6.198 -3.562 30.205", "Si -7.749 -4.442 30.877", "C -9.257 -1.781 22.662", "Si -7.719 -0.892 23.290", "C -7.722 -0.892 25.177", "Si -6.182 0.001 25.811", "C -6.183 0.004 27.707", "Si -7.721 -0.900 28.309", "C -7.716 -0.901 30.167", "Si -9.213 -1.796 30.863", "C -1.562 6.214 22.660", "Si -9.257 1.772 23.290", "C -9.260 1.770 25.178", "Si -7.719 2.654 25.816", "C -7.722 2.649 27.718", "Si -9.276 1.768 28.329", "C -9.276 1.772 30.210", "Si -1.589 6.253 30.908", "C -6.181 -1.783 22.662", "Si -4.643 -0.894 23.288", "C -4.647 -0.894 25.172", "Si -3.104 -0.008 25.801", "C -3.105 -0.010 27.681", "Si -4.642 -0.894 28.313", "C -4.647 -0.899 30.181", "Si -6.177 -1.783 30.873", "C -7.718 0.884 22.661", "Si -6.180 1.773 23.287", "C -6.184 1.772 25.172", "Si -4.651 2.657 25.813", "C -4.656 2.655 27.709", "Si -6.185 1.770 28.364", "C -6.185 1.772 30.320", "Si -7.757 0.847 30.870", "C -3.103 -1.782 22.661", "Si -3.102 7.100 23.288", "C -3.105 7.096 25.172", "Si -0.030 -0.007 25.806", "C -0.036 -0.009 27.693", "Si -1.575 -0.899 28.325", "C -1.582 -0.897 30.205", "Si -3.133 -1.777 30.877", "C -4.641 0.884 22.662", "Si -3.103 1.773 23.290", "C -3.106 1.774 25.177", "Si -1.566 2.666 25.811", "C -1.567 2.669 27.707", "Si -3.105 1.765 28.309", "C -3.099 1.764 30.167", "Si -4.596 0.870 30.863", "C -6.178 3.549 22.660", "Si -4.640 4.437 23.290", "C -4.643 4.435 25.178", "Si -3.103 5.319 25.816", "C -3.106 5.314 27.718", "Si -4.659 4.434 28.329", "C -4.659 4.437 30.210", "Si -6.206 3.588 30.908", "Mo -1.473 4.428 33.018", "Mo -1.602 2.906 35.530", "Mo -1.743 1.329 37.760", "Mo -3.778 3.109 33.326", "Mo -3.942 1.534 35.500", "Mo -4.042 -0.011 37.757", "Mo -1.742 1.329 33.383", "Mo -1.859 -0.240 35.517", "Mo -3.527 6.211 37.760", "Mo -10.429 2.262 33.282", "Mo -1.353 5.985 35.481", "Mo -1.485 4.436 37.748", "Mo -6.089 1.762 33.018", "Mo -6.219 0.240 35.530", "Mo -6.360 -1.336 37.760", "Mo -4.055 0.002 33.299", "Mo -4.163 -1.574 35.537", "Mo -5.831 4.874 37.748", "Mo -3.521 6.271 33.286", "Mo -3.633 4.669 35.456", "Mo -3.793 3.099 37.756", "Mo -8.395 0.443 33.326", "Mo -8.558 -1.131 35.500", "Mo -8.658 -2.676 37.757", "Mo -6.358 -1.336 33.383", "Mo -6.475 -2.906 35.517", "Mo -8.143 3.546 37.760", "Mo -5.970 3.320 35.481", "Mo -6.101 1.771 37.748", "Mo -8.672 -2.663 33.299", "Mo -8.780 -4.239 35.537", "Mo -10.447 2.209 37.748", "Mo -8.138 3.605 33.286", "Mo -8.249 2.004 35.456", "Mo -8.410 0.434 37.756", "Mo -5.813 4.927 33.282", "Mo -1.866 -0.235 40.011", "Mo -3.538 6.211 42.269", "Mo -3.669 4.653 44.526", "Mo -3.797 3.098 46.781", "Mo -4.178 -1.560 40.018", "Mo -5.845 4.876 42.271", "Mo -5.977 3.320 44.526", "Mo -6.105 1.765 46.781", "Mo -3.663 4.655 40.007", "Mo -3.794 3.100 42.270", "Mo -3.925 1.543 44.526", "Mo -4.054 -0.012 46.781", "Mo -1.611 2.878 40.013", "Mo -1.744 1.324 42.272", "Mo -1.874 -0.234 44.526", "Mo -3.541 6.207 46.781", "Mo -6.482 -2.900 40.011", "Mo -8.154 3.546 42.269", "Mo -8.285 1.987 44.526", "Mo -8.414 0.432 46.781", "Mo -5.971 3.323 40.016", "Mo -6.103 1.769 42.268", "Mo -6.234 0.210 44.526", "Mo -6.362 -1.344 46.781", "Mo -3.922 1.549 40.010", "Mo -4.051 -0.012 42.269", "Mo -4.182 -1.566 44.526", "Mo -5.849 4.875 46.781", "Mo -8.795 -4.226 40.018", "Mo -10.461 2.210 42.271", "Mo -1.361 5.985 44.526", "Mo -1.489 4.431 46.781", "Mo -8.280 1.990 40.007", "Mo -8.410 0.434 42.270", "Mo -8.542 -1.122 44.526", "Mo -8.670 -2.677 46.781", "Mo -6.227 0.213 40.013", "Mo -6.360 -1.341 42.272", "Mo -6.490 -2.899 44.526", "Mo -8.157 3.542 46.781", "Mo -1.354 5.988 40.016", "Mo -1.487 4.435 42.268", "Mo -1.617 2.876 44.526", "Mo -1.745 1.321 46.781", "Mo -8.539 -1.116 40.010", "Mo -8.667 -2.677 42.269", "Mo -8.798 -4.232 44.526", "Mo -10.465 2.209 46.781"], "doped": ["C -7.697 -2.661 7.541", "Si -9.236 -3.549 8.131", "C -9.243 -3.549 10.016", "Si -1.551 0.893 10.652", "C -1.558 0.893 12.543", "Si -9.253 -3.549 13.171", "C -9.260 -3.548 15.056", "Si -7.722 -2.660 15.691", "C -9.236 0.004 7.541", "Si -1.542 4.447 8.131", "C -1.549 4.447 10.016", "Si -3.089 3.558 10.652", "C -3.097 3.559 12.543", "Si -1.559 4.447 13.171", "C -1.566 4.448 15.056", "Si -9.261 0.006 15.691", "C -4.619 -2.661 7.541", "Si -6.158 -3.549 8.131", "C -6.166 -3.549 10.016", "Si -7.706 -4.437 10.652", "C -7.713 -4.437 12.543", "Si -6.175 -3.549 13.171", "C -6.182 -3.548 15.056", "Si -4.645 -2.660 15.691", "C -6.158 0.004 7.541", "Si -7.697 -0.884 8.131", "C -7.705 -0.884 10.016", "Si -9.245 -1.772 10.652", "C -9.252 -1.772 12.543", "Si -7.714 -0.883 13.171", "C -7.721 -0.883 15.056", "Si -6.183 0.006 15.691", "C -7.697 2.670 7.541", "Si -9.236 1.781 8.131", "C -9.243 1.782 10.016", "Si -1.551 6.224 10.652", "C -1.558 6.224 12.543", "Si -9.253 1.782 13.171", "C -9.260 1.782 15.056", "Si -7.722 2.671 15.691", "C -3.081 0.005 7.541", "Si -4.619 -0.884 8.131", "C -4.627 -0.884 10.016", "Si -6.167 -1.772 10.652", "C -6.174 -1.772 12.543", "Si -4.636 -0.883 13.171", "C -4.643 -0.883 15.057", "Si -3.106 0.006 15.691", "C -4.619 2.670 7.541", "Si -6.158 1.781 8.131", "C -6.166 1.782 10.016", "Si -7.706 0.893 10.652", "C -7.713 0.894 12.543", "Si -6.175 1.782 13.171", "C -6.182 1.782 15.056", "Si -4.645 2.671 15.691", "C -0.003 0.004 7.541", "Si -1.542 -0.884 8.131", "C -1.549 -0.884 10.016", "Si -3.089 -1.772 10.652", "C -3.097 -1.772 12.543", "Si -1.559 -0.883 13.171", "C -1.566 -0.883 15.057", "Si -0.028 0.006 15.691", "C -1.542 2.670 7.541", "Si -3.081 1.781 8.131", "C -3.088 1.781 10.016", "Si -4.628 0.893 10.652", "C -4.635 0.893 12.543", "Si -3.098 1.782 13.171", "C -3.105 1.782 15.057", "Si -1.567 2.671 15.691", "C -3.081 5.335 7.541", "Si -4.619 4.447 8.131", "C -4.627 4.447 10.016", "Si -6.167 3.558 10.652", "C -6.174 3.559 12.543", "Si -4.636 4.447 13.171", "C -4.643 4.448 15.056", "Si -3.106 5.336 15.691", "H -7.697 -2.661 6.441", "H -9.236 0.004 6.441", "H -4.619 -2.661 6.441", "H -6.158 0.004 6.441", "H -7.697 2.670 6.441", "H -3.080 0.004 6.441", "H -4.619 2.670 6.441", "H -0.003 0.004 6.441", "H -1.542 2.670 6.441", "H -3.080 5.335 6.441", "C -7.729 -2.659 17.583", "Si -9.269 -3.547 18.211", "C -9.276 -3.547 20.097", "Si -1.584 0.896 20.731", "C -9.268 0.006 17.583", "Si -1.575 4.449 18.211", "C -1.582 4.449 20.096", "Si -3.122 3.561 20.730", "C -4.652 -2.659 17.583", "Si -6.192 -3.547 18.211", "C -6.199 -3.547 20.096", "Si -7.739 -4.435 20.731", "C -6.191 0.006 17.583", "Si -7.730 -0.882 18.211", "C -7.737 -0.881 20.096", "Si -9.277 -1.769 20.731", "C -7.729 2.672 17.583", "Si -9.269 1.783 18.211", "C -9.276 1.784 20.095", "Si -1.583 6.227 20.731", "C -3.113 0.006 17.583", "Si -4.653 -0.882 18.211", "C -4.660 -0.881 20.097", "Si -6.200 -1.770 20.732", "C -4.652 2.672 17.583", "Si -6.192 1.783 18.211", "C -6.198 1.784 20.096", "Si -7.739 0.896 20.731", "C -0.035 0.006 17.583", "Si -1.575 -0.882 18.211", "C -1.582 -0.881 20.096", "Si -3.122 -1.770 20.731", "C -1.574 2.672 17.583", "Si -3.114 1.783 18.211", "C -3.121 1.784 20.096", "Si -4.661 0.896 20.731", "C -3.113 5.337 17.583", "Si -4.653 4.449 18.211", "C -4.660 4.449 20.096", "Si -6.199 3.561 20.731", "C -1.592 0.896 22.624", "Si -9.287 -3.545 23.249", "C -9.294 -3.543 25.133", "Si -7.751 -2.656 25.762", "C -7.756 -2.654 27.642", "Si -9.291 -3.538 28.263", "C -9.273 -3.523 30.134", "As -1.618 0.927 30.889", "C -3.129 3.563 22.622", "Si -1.592 4.452 23.249", "C -1.599 4.454 25.134", "Si -9.299 0.009 25.777", "C -9.309 0.010 27.672", "Si -1.604 4.455 28.331", "C -1.612 4.459 30.277", "Si -3.190 3.554 30.858", "C -7.746 -4.434 22.623", "Si -7.746 4.448 23.250", "C -7.752 4.447 25.135", "Si -4.679 -2.655 25.769", "C -4.688 -2.654 27.655", "Si -6.227 -3.544 28.290", "C -6.238 -3.537 30.162", "Si -7.763 -4.426 30.865", "C -9.284 -1.768 22.623", "Si -7.747 -0.878 23.252", "C -7.754 -0.875 25.139", "Si -6.214 0.017 25.774", "C -6.218 0.023 27.669", "Si -7.758 -0.878 28.274", "C -7.753 -0.877 30.129", "Si -9.245 -1.751 30.851", "C -1.589 6.228 22.622", "Si -9.284 1.785 23.252", "C -9.291 1.786 25.140", "Si -7.753 2.671 25.780", "C -7.760 2.668 27.681", "Si -9.311 1.787 28.301", "C -9.315 1.792 30.185", "Si -1.623 6.264 30.902", "C -6.208 -1.769 22.623", "Si -4.671 -0.880 23.249", "C -4.679 -0.878 25.133", "Si -3.138 0.008 25.760", "C -3.143 0.010 27.640", "Si -4.679 -0.876 28.282", "C -4.687 -0.879 30.151", "Si -6.224 -1.761 30.845", "C -7.746 0.897 22.622", "Si -6.209 1.786 23.249", "C -6.217 1.788 25.133", "Si -4.686 2.676 25.772", "C -4.697 2.679 27.666", "Si -6.223 1.790 28.329", "C -6.228 1.797 30.277", "Si -7.794 0.868 30.850", "C -3.130 -1.769 22.622", "Si -3.130 7.114 23.249", "C -3.136 7.112 25.134", "Si -0.061 0.009 25.767", "C -0.070 0.011 27.655", "Si -1.613 -0.877 28.274", "C -1.623 -0.897 30.154", "Si -3.182 -1.763 30.869", "C -4.668 0.898 22.623", "Si -3.131 1.787 23.251", "C -3.138 1.791 25.138", "Si -1.598 2.683 25.770", "C -1.603 2.688 27.666", "Si -3.149 1.789 28.250", "C -3.179 1.807 30.103", "Si -4.658 0.884 30.843", "C -6.206 3.562 22.622", "Si -4.668 4.451 23.251", "C -4.675 4.453 25.139", "Si -3.136 5.336 25.778", "C -3.142 5.334 27.682", "Si -4.698 4.455 28.297", "C -4.702 4.460 30.179", "Si -6.254 3.609 30.887", "Mo -1.458 4.393 33.049", "Mo -1.587 2.880 35.514", "Mo -1.730 1.312 37.759", "Mo -3.773 3.086 33.322", "Mo -3.921 1.510 35.494", "Mo -4.030 -0.028 37.753", "Mo -1.711 1.274 33.379", "Mo -1.843 -0.264 35.516", "Mo -3.515 6.193 37.759", "Mo -10.395 2.201 33.287", "Mo -1.334 5.959 35.482", "Mo -1.472 4.421 37.749", "Mo -6.078 1.744 33.043", "Mo -6.206 0.221 35.523", "Mo -6.346 -1.353 37.759", "Mo -4.060 -0.023 33.287", "Mo -4.149 -1.595 35.536", "Mo -5.820 4.858 37.746", "Mo -3.510 6.233 33.290", "Mo -3.623 4.646 35.457", "Mo -3.779 3.081 37.756", "Mo -8.377 0.412 33.315", "Mo -8.537 -1.156 35.499", "Mo -8.647 -2.691 37.754", "Mo -6.334 -1.366 33.365", "Mo -6.459 -2.928 35.514", "Mo -8.132 3.529 37.760", "Mo -5.954 3.297 35.483", "Mo -6.087 1.754 37.747", "Mo -8.647 -2.680 33.289", "Mo -8.764 -4.259 35.536", "Mo -10.436 2.194 37.748", "Mo -8.128 3.579 33.288", "Mo -8.233 1.979 35.463", "Mo -8.398 0.417 37.755", "Mo -5.796 4.892 33.264", "Mo -1.858 -0.246 40.010", "Mo -3.534 6.206 42.270", "Mo -3.669 4.653 44.526", "Mo -3.797 3.098 46.781", "Mo -4.170 -1.572 40.018", "Mo -5.840 4.871 42.270", "Mo -5.977 3.320 44.526", "Mo -6.105 1.765 46.781", "Mo -3.655 4.643 40.006", "Mo -3.789 3.094 42.270", "Mo -3.925 1.543 44.526", "Mo -4.054 -0.012 46.781", "Mo -1.601 2.867 40.011", "Mo -1.739 1.319 42.271", "Mo -1.874 -0.234 44.526", "Mo -3.541 6.207 46.781", "Mo -6.475 -2.911 40.010", "Mo -8.150 3.541 42.271", "Mo -8.285 1.987 44.526", "Mo -8.414 0.433 46.781", "Mo -5.963 3.311 40.017", "Mo -6.099 1.764 42.268", "Mo -6.234 0.210 44.526", "Mo -6.362 -1.344 46.781", "Mo -3.914 1.537 40.010", "Mo -4.046 -0.017 42.269", "Mo -4.182 -1.566 44.526", "Mo -5.849 4.875 46.781", "Mo -8.787 -4.238 40.019", "Mo -10.457 2.205 42.270", "Mo -1.361 5.985 44.526", "Mo -1.489 4.431 46.781", "Mo -8.270 1.978 40.006", "Mo -8.406 0.429 42.270", "Mo -8.542 -1.122 44.526", "Mo -8.670 -2.677 46.781", "Mo -6.219 0.201 40.012", "Mo -6.356 -1.346 42.271", "Mo -6.490 -2.899 44.526", "Mo -8.157 3.542 46.781", "Mo -1.346 5.976 40.016", "Mo -1.483 4.430 42.267", "Mo -1.617 2.876 44.526", "Mo -1.745 1.321 46.781", "Mo -8.530 -1.128 40.010", "Mo -8.663 -2.682 42.269", "Mo -8.798 -4.232 44.526", "Mo -10.465 2.209 46.781"]}, "notes_on_the_results": {"warnings": ["The clean cell has a built-in field, so its band edges are followed to the boundary, and in r²SCAN its barriers change by 0.02 eV for each Å by which that is placed differently.", "In r²SCAN a site about halfway to the interior of 4H-SiC differs from the like site there by −0.61 eV, so that reference depends on its depth or its neighbours.", "In r²SCAN the segregation energy from 4H-SiC changes by +0.37 eV at the lower density, so the main value isn't a lone dopant's."]}, "run_times": ["r²SCAN relaxation in our DFT code, 22 runs (294 atoms): 322 to 2,455 s each on 16 vCPUs (AMD EPYC).", "search of the dopant's sites with the learned potential PET-MAD (294 atoms): 627 s on 16 vCPUs (AMD EPYC).", "r²SCAN single point in our DFT code, 12 runs (294 to 588 atoms): 422 to 1,178 s each on 32 vCPUs (AMD EPYC).", "HSE06 single point in our DFT code, 4 runs (294 atoms): 458 to 654 s each on 60 vCPUs (AMD EPYC, Intel Xeon).", "r²SCAN single point in our DFT code, 8 runs (294 atoms): 214 to 480 s each on 16 vCPUs (AMD EPYC).", "HSE06 single point in our DFT code, 4 runs (294 atoms): 381 to 514 s each on 32 vCPUs (AMD EPYC).", "r²SCAN relaxation in our DFT code, 4 runs (588 atoms): 310 to 1,433 s each on 60 vCPUs (Intel Xeon).", "run in our DFT code that needed a larger machine, 2 runs (588 atoms): 214 to 1,281 s each on 32 vCPUs (AMD EPYC).", "r²SCAN single point in our DFT code, 2 runs (588 atoms): 215 to 806 s each on 60 vCPUs (Intel Xeon).", "r²SCAN band edges of a bulk crystal in our DFT code, 2 runs (8 atoms): 7 s each on 16 vCPUs (AMD EPYC).", "HSE06 band edges of a bulk crystal in our DFT code (8 atoms): 13 s on 16 vCPUs (AMD EPYC)."]}